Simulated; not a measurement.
{"step": "SiO* → O* + Si*", "face": "Al₃Sc(111)", "about": "Part of a survey of atoms and small clusters of C, B, Si and P, some with N or O, which a precursor or co-reactant might leave in the thermal atomic layer deposition of Al3Sc on itself. The slab was cut from the crystal at rev-vdW-DF2's lattice (a = 4.094 Å), and is 7.3 Å thick, with its lowest 50% of atoms held and Al and Sc outermost. In rev-vdW-DF2 it had the lowest surface energy of 9 endings of 5 low-index faces that aren't polar, each in its smallest cell, at chemical potentials midway between those of the film's equilibria with its two neighbouring solids. In rev-vdW-DF2's tests of this slab with Cl, CO and an adatom, a finer k-mesh than the energies' moved an energy of adsorption by up to 0.03 eV (2.3%), a wider cell (where the site was the same) by 0.04 eV (2.8%), and more held layers by 0.11 eV (7.6%), where the percentages are of those energies' mean size.", "method": "Plane-wave PAW DFT in our DFT code. rev-vdW-DF2 made the structures and vibrations, from starts that learned potentials proposed, and r²SCAN+rVV10, optB88-vdW and RPBE are single points on those structures. optB88-vdW is close kin to rev-vdW-DF2, so their agreement shows little, and RPBE has no dispersion, so it binds large fragments too weakly. A star marks what is adsorbed. Each fragment is alone in its cell on a clean face, where a film that grows is crowded and rough. Energies are electronic, with no zero-point energy unless they say so. The slab is Al48Sc16, with its lowest 32 atoms held, in a cell of 1.16 nm² by 22.5 Å, with a dipole correction. Its k-mesh is 2×2 shifted for structures and 3×3 shifted for energies, which are extrapolated from a Gaussian smearing of 0.2 eV. Each energy had a search for lower electronic states. rev-vdW-DF2's also tested for a magnet, and the other methods have spin only where it found one. Wavenumbers are with the slab held still, so by the reduced mass the stretch of a bond to one of its atoms is too low, by up to about half where that atom is much the lighter. Reactants and products are each at their lowest found, and apart, from runs that aren't among those timed here. Free molecules and solids were relaxed in rev-vdW-DF2 too, in cells and meshes of their own, and each method has one cutoff for them and the slab. Atoms count as bonded within 1.22 times the sum of their covalent radii plus 0.1 Å, and hollows of different stacking aren't told apart.", "search": "The learned potential PET-MAD began 18 scans and 40 guesses with the bonds half made, and refined the lowest, which it also tried at 24 other places. Another learned potential climbed from 32 copies of the lowest tops. DFT tried 3 of the lowest paths, and a lower one may exist. Moves between sites and conformers are taken to be faster than the step. One calculator jumped between all these structures, which is the likely cause of any warning on its trajectory's energy.", "known_errors": ["Against 15 barriers of small molecules on Ru, Rh, Ir and NiAl, derived from measurements (three are those of functionals that match molecular beams, one of them RPBE), the mean absolute error was 0.41 eV (46% of the mean size) in rev-vdW-DF2, 0.50 (55%) in r²SCAN+rVV10, 0.35 (39%) in optB88-vdW and 0.16 (18%) in RPBE. On average rev-vdW-DF2 put the 7 from the gas 0.56 eV (77%) too low, the 5 splittings on the surface 0.29 eV (31%) too low and the 3 recombinations 0.28 eV (22%) too high. In rev-vdW-DF2, 29 differences between them of over 0.2 eV (0.87 on average) were 58% off, and 86% had the right sign. So rev-vdW-DF2 missed our pass mark (0.2 eV and 25%, with differences under 50% off and 85% right in sign). RPBE met it. Trends between faces are barely tested. No measured case had a halogen, a precursor or a large ligand, or was on Mo or a silicide.", "No measured case had B, Si, P, a bare cluster or a C–C scission, and the error in an energy of formation grows with each atom.", "A random 162 steps were searched again on PET-MAD alone, about three times as hard and from another seed. In rev-vdW-DF2 its top was over 0.1 eV lower (about 14% of a typical barrier) in 24, and that much higher in 11. Only 10 of the lower ones were converged saddles that lead to the products, and those were at most 0.5 eV lower.", "As a test of the program alone, VASP made r²SCAN+rVV10 single points on the same structures for 1099 steps of smaller fragments without spin. Its barriers differed from our DFT code's by a mean 0.004 eV (0.6% of their mean size), and by at most 0.03."], "outcome": "The top is a saddle that was converged on DFT's forces, with a negative curvature along its mode. DFT relaxations from its two sides gave the structures before and after it. Those could stop at 0.05 eV/Å, so either may be a shelf and no true minimum.", "top_above_the_reactants_eV": {"rev-vdW-DF2": 0.11, "r²SCAN+rVV10": 0.16, "optB88-vdW": 0.09, "RPBE": 0.15, "range": "0.07 eV, 55% of their mean size (0.07 eV without RPBE)"}, "top_above_the_free_molecule_eV": {"rev-vdW-DF2": -2.49, "r²SCAN+rVV10": -2.81, "optB88-vdW": -2.51, "RPBE": -1.85, "range": "0.96 eV, 40% of their mean size (0.32 eV without RPBE)", "signs": "agree"}, "reaction_energy_eV": {"rev-vdW-DF2": -1.28, "r²SCAN+rVV10": -1.54, "optB88-vdW": -1.32, "RPBE": -1.29, "range": "0.26 eV, 19% of their mean size (0.26 eV without RPBE)", "signs": "agree"}, "rates": {"about": "By transition-state theory, at kT/h over the highest in free energy of the top and the two sides, with no tunnelling, diffusion or count of equivalent paths. Where two fragments meet, a constant is per site, and is to be multiplied by both coverages. The adsorbate's atoms vibrate harmonically on a rigid slab, with imaginary modes and those under 50 cm⁻¹ raised to that, which understates the entropy of what is loosely bound.", "°C": [200, 300, 400], "forward": {"rev-vdW-DF2_zero_point_change_to_the_top_eV": 0.0, "rev-vdW-DF2_prefactor_over_the_top_at_300_°C_per_s": "2.4e+12", "log10_rate_constant_per_s": {"rev-vdW-DF2": [11.2, 11.4, 11.6], "r²SCAN+rVV10": [10.7, 11.0, 11.2], "optB88-vdW": [11.4, 11.6, 11.7], "RPBE": [10.8, 11.1, 11.3], "range": [0.7, 0.6, 0.5], "range_without_RPBE": [0.7, 0.6, 0.5]}}, "backward": {"rev-vdW-DF2_zero_point_change_to_the_top_eV": -0.03, "rev-vdW-DF2_prefactor_over_the_top_at_300_°C_per_s": "8.6e+12", "log10_rate_constant_per_s": {"rev-vdW-DF2": [-1.7, 0.9, 2.7], "r²SCAN+rVV10": [-4.9, -1.7, 0.5], "optB88-vdW": [-1.9, 0.8, 2.6], "RPBE": [-2.2, 0.5, 2.4], "range": [3.2, 2.6, 2.2], "range_without_RPBE": [3.2, 2.6, 2.2]}}, "from_the_gas": {"about": "Of an ideal gas that is trapped at every collision, and then either leaves or takes this step, on 15 sites a nm².", "collisions_per_site_and_s_at_10_Pa": [12000.0, 11000.0, 10000.0], "log10_chance_per_collision": {"rev-vdW-DF2": [0.0, 0.0, 0.0], "r²SCAN+rVV10": [0.0, 0.0, 0.0], "optB88-vdW": [0.0, 0.0, 0.0], "RPBE": [0.0, 0.0, 0.0], "range": [0.0, 0.0, 0.0], "range_without_RPBE": [0.0, 0.0, 0.0]}}}, "in_rev-vdW-DF2": {"apart": {"SiO*": "O to 2 Al and 1 Sc; Si to 3 Al", "O*": "O to 2 Al and 1 Sc", "Si*": "Si to 3 Al"}, "along_the_path": {"before": {"eV_against_the_top_on_the_structures_mesh": -0.1, "parting_O1–Si2_Å": 1.89, "bonded": "O to 2 Al and 1 Sc; Si to 3 Al"}, "top": {"eV_against_the_top_on_the_structures_mesh": 0.0, "parting_O1–Si2_Å": 2.41, "bonded": "O to 2 Al and 1 Sc; Si to 2 Al and 1 Sc"}, "after": {"eV_against_the_top_on_the_structures_mesh": -1.02, "parting_O1–Si2_Å": 4.99, "bonded": "O to 2 Al and 1 Sc; Si to 3 Al"}}, "at_the_top": {"bonds_to_the_slab_Å": {"O1–Al(s)": [1.85, 1.89], "O1–Sc(s)": [2.09], "Si2–Al(s)": [2.42, 2.62], "Si2–Sc(s)": [2.97]}, "bader_charge_e": -2.34, "bader_charges_e": {"O1": -1.64, "Si2": -0.7}, "work_function_eV": {"clean": 4.43, "with_it": 4.54}, "d_band_centre_of_the_bonded_atoms_when_clean_eV": 1.95, "largest_move_of_a_slab_atom_Å": 0.36, "wavenumbers_cm-1": "77i 163 256 300 343 441", "structure_Å": "O1 0.00 0.00 0.84; Si2 2.18 0.57 1.69; Sc(s) -1.62 -0.92 -0.09; Al(s) 1.22 -1.14 -0.04; Al(s) -0.26 1.64 0.01; Sc(s) 4.04 -0.88 -0.11; Al(s) 2.89 1.76 -0.29"}}, "notes": ["No barrier was sought between the gas and its adsorbed state."], "run_times": ["a search for a fragment's poses with the learned potential PET-MAD (66 atoms): 95 s on 16 vCPUs (AMD EPYC).", "a search for a step's saddles with the learned potential PET-MAD (66 atoms): 536 s on 16 vCPUs (Intel Xeon).", "rev-vdW-DF2 search for a saddle and its ends in our DFT code, with the learned potential PET-MAD choosing the steps, 2 runs (66 atoms): 230 to 314 s each on 16 vCPUs (AMD EPYC).", "rev-vdW-DF2 relaxation of a slab in our DFT code (64 atoms): 17 s on 16 vCPUs (AMD EPYC).", "rev-vdW-DF2 single point on a slab in our DFT code, with a search for lower electronic states, 3 runs (64 to 66 atoms): 12 to 119 s each on 16 vCPUs (AMD EPYC).", "r²SCAN+rVV10 single point on a slab in our DFT code, with a search for lower electronic states, 2 runs (64 to 66 atoms): 69 to 97 s each on 16 vCPUs (AMD EPYC, Intel Xeon).", "optB88-vdW single point on a slab in our DFT code, with a search for lower electronic states, 2 runs (64 to 66 atoms): 27 to 29 s each on 16 vCPUs (AMD EPYC).", "RPBE single point on a slab in our DFT code, with a search for lower electronic states, 2 runs (64 to 66 atoms): 25 to 57 s each on 16 vCPUs (AMD EPYC, Intel Xeon).", "searches for saddles and their ends with a learned potential, and not DFT (66 atoms): 14 s on one shared H100.", "rev-vdW-DF2 force constants of an adsorbate by finite differences in our DFT code (66 atoms): 105 s on 16 vCPUs (AMD EPYC)."]}